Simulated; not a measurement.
{"formula": "MgZrIrIn", "space_group": "F-43m", "property": "self-trapping of a carrier as a small polaron", "of": {"carrier": "electron"}, "method": {"name": "r²SCAN supercell at one k-point, searched from several distortions in PBEsol, with the carrier's self-interaction avoided by taking its energy from an orbital of the distorted, neutral cell and its forces from a run with a twentieth of it", "program": "VASP 6.6.1, with our DFT code for the permittivities", "known_error": "In 34 cases in oxides and halides, of which only three were free holes, it agreed with measurement on whether a carrier traps itself."}, "notes": ["A starting distortion around a single atom was calculated for Ir and Zr, and for no other element.", "The values leave out spin–orbit coupling.", "The remaining notes are on the crystal's structure and ground state.", "In an intermetallic compound, boride, carbide or silicide of a transition metal, the gap in r²SCAN can be too wide as well as too narrow."], "structure": {"cell": {"a": 6.596}, "sites": [["Mg", "4a", 0, 0, 0], ["Zr", "4c", 0.25, 0.25, 0.25], ["Ir", "4b", 0.5, 0.5, 0.5], ["In", "4d", 0.75, 0.75, 0.75]], "relaxed_in": "r²SCAN", "starting_structure": "a calculated one from the Open Quantum Materials Database"}, "values": {"trapping_energy_eV": 0.0}, "ground_state": {"method": "r²SCAN", "program": "our DFT code", "energy_above_hull_meV_per_atom": 28, "magnetic_order": "none"}, "notes_on_the_results": {"notes": ["The supercell has 52 atoms, and its images lie 10.4 Å apart. In that cell, at one mean-value k-point, away from Γ, VASP relaxed two starting distortions with PBEsol, in which none bound the electron, and then the likeliest of them with r²SCAN. In r²SCAN, at that k-point, the undistorted cell's lowest empty orbital is 65% on Ir, 19% on Zr, 10% on Mg and 5% on In, counting only what lies within spheres about the atoms, which would miss much of it if it is s-like.", "No self-trapped electron was found. From the likeliest starting structure it spread too far to count as localised in both functionals, even when the forces that it exerts on the atoms were artificially increased. So the trapping energy is given as 0. A large polaron, wider than the cell, isn't ruled out."]}, "run_times": {"this_property": ["Our DFT code, r²SCAN single point (4 atoms, 5×5×5 k-mesh): 4 s on 4 vCPUs (AMD EPYC).", "Our DFT code, r²SCAN DFPT Γ-point phonons, permittivity and Born charges with their ground state (4 atoms, 6×6×6 k-mesh, further k-points of its own for the field's response): 15 s on 4 vCPUs (AMD EPYC)."]}}